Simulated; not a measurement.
{"formula": "BaSi2O5", "space_group": "Pnma", "property": "point defect", "of": {"defect": "La on Ba's site"}, "method": {"name": "r²SCAN supercell at one k-point, searched from several starting structures in PBEsol, relaxed in VASP, given its energies by single points in our DFT code, corrected for its size, and set against HSE06's band edges", "program": "VASP 6.6.1 for the supercells' structures, with our DFT code for their energies, our DFT code for the band edges and the permittivity, and pydefect 0.10.1 for the correction", "known_error": "Twenty donors' levels were 0.15 eV from measured ones on average, but the seven deeper than 0.1 eV were 0.4 off and the worst 1.4; formation energies were 0.5 eV off for Schottky and Frenkel pairs, nearly all in halides, and a like calculation of neutral oxygen vacancies was 0.8 eV off. All those tests but the oxygen vacancies' had VASP's energies for the supercells, and not our DFT code's. The cells weren't relaxed again in our DFT code, which would usually change the energies only slightly."}, "notes": ["Charges from +1 to −1 were calculated, in a supercell of 128 atoms whose images lie 12.0 Å apart. There, at one mean-value k-point, away from Γ, VASP relaxed ten defect structures with PBEsol, and then, with r²SCAN, the best at each charge that the defect held. A relaxation stops, often at its first step in the second functional, once it is predicted to gain under 4 meV more in the first or 8 meV in the second, and that gain is counted. One that runs out of steps may have up to 50 meV left. The size correction (after Kumagai and Oba) uses a static permittivity of 6.4 to 8.4 by axis.", "The remaining notes are on the crystal's structure and ground state.", "The gap in r²SCAN is typically 20 to 30% too narrow, by our tests."], "caution": "Some of these results are doubtful; see the notes after them.", "values": {"host_band_gap_eV": 6.6, "stable_charges": [1, 0], "further_charges_may_be_stable": true, "transition_levels": [{"charges": "+1/0", "above_valence_band_eV": null, "below_conduction_band_eV": null}], "formation_energy_with_fermi_level_at_valence_band_top_eV": {"+1": -3.83, "0": null}, "formation_energy_with_fermi_level_in_mid_gap_eV": -0.53, "growth_for_these_energies": {"favours_the_defect": "most", "chemical_potentials_from_elements_at_0_K_eV": {"La": -3.33, "Ba": -2.74}, "in_equilibrium_with": ["elemental Si", "solid SiO₂ from the Materials Project", "solid La₂Si₂O₇ from the Materials Project"]}, "unpaired_electrons": {"+1": 0, "0": 1}}, "structure": {"cell": {"a": 13.56, "b": 7.699, "c": 4.632}, "sites": [["Ba", "4c", 0.0437, 0.25, 0.2155], ["Si", "8d", 0.1834, 0.5481, 0.6378], ["O", "4c", 0.3383, 0.25, 0.0446], ["O", "8d", 0.0865, 0.0374, 0.7618], ["O", "8d", 0.219, 0.0541, 0.3458]], "relaxed_in": "r²SCAN", "starting_structure": "a measured one from the Crystallography Open Database"}, "ground_state": {"method": "r²SCAN", "program": "our DFT code", "energy_above_hull_meV_per_atom": 0, "magnetic_order": "none"}, "notes_on_the_results": {"notes": ["Aligned by the mean electrostatic potential, HSE06's valence-band top lies 0.82 eV below r²SCAN's, and its conduction-band bottom 0.31 eV above r²SCAN's, whose gap is 5.47 eV with the supercell's settings. Unless it is said below, a deep level stays put while those edges move, so its depth changes by that edge's shift.", "The formation energies and levels are from single points in our DFT code with r²SCAN, at the same k-point, on the structures that VASP relaxed: the perfect cell's and the defect's at charges of +1, 0 and −1, and also as the trapped electron distorts it. The elements' energies are our DFT code's too, as the chemical potentials are. The structures, the spins, the orbitals that decide which states count and the relaxation that follows a capture are VASP's. So are r²SCAN's own gap and band edges above.", "It isn't known whether the defect can turn negative.", "At a charge of +1, it has 8 O at 2.50 to 2.80 Å, where Ba had 9 O at 2.73 to 3.07 Å (of which 1 O is now 3.56 Å away). At a charge of 0 the defect has the localised electron. 100% of its orbital is on one La. The La's 8 bonds to O, of 2.50 to 2.80 Å, lengthen by between 0.11 and 0.31 Å.", "The following capture's numbers are only for information, and aren't settled, since the energy of one of its two charges isn't. At a charge of 0 the defect can capture a hole from the valence-band top, which frees 4.25 eV. The atoms then move, by 4.8 amu^½ Å in mass-weighted distance, and give 1.36 eV to phonons, so the emission peaks at 2.90 eV. Of that relaxation, 0.39 eV is the correction for the cell's size, mostly for the ions' polarisation beyond it. The motion and its forces are only those within the cell. By the forces that set off that motion, the phonons' mean energy is 60 meV, and so the Huang–Rhys factor is 23. That makes the band 0.67 eV wide at half its height in the cold, and 0.74 eV at 300 K. The two states' parabolas cross 1.6 eV up, which is the classical barrier to capture without light. Any error in HSE06's gap passes into these energies.", "Where La has a partly filled d or f shell, its levels are less sure, since r²SCAN misplaces such a shell. At a charge of −1 the extra electrons spread widely from each of the search's usual starting structures that settled in PBEsol, whose conduction band lies too low. So four distorted starting structures were relaxed again at a k-point where that band lies 0.68 eV higher. The lowest structure that kept those electrons localised was relaxed in r²SCAN at the usual k-point, and kept them there too.", "At a charge of 0 the electron settles on La, whose empty 4f levels r²SCAN puts too low, so that charge's energy and levels aren't settled.", "These numbers aren't settled, and are only for information. With the Fermi level at the valence-band top, the formation energy came out at 0.42 eV at a charge of 0. A localised carrier's energy is from an orbital of the distorted cell without it, and moves with its band edge from r²SCAN to HSE06. Counted from the valence-band top, the runs put the level (+1/0) at 4.25 eV.", "With the Fermi level at the valence-band top, the formation energy is 8.12 eV at a charge of −1. By these runs that charge is never stable, and in a larger cell the defect may not keep it.", "O₂ is taken as no richer than at 1000 K and 1 bar, and all else is at 0 K. With the Fermi level less than 3.83 eV above the valence-band top its energy is below zero, so it would form until it had pushed the Fermi level back.", "Only the nearest neighbours are listed, so longer bonds may be left out. HSE06 often makes so wide a gap too narrow, by a few tenths of an eV or, in the widest, by over 2 eV, so levels may lie further from one edge or both than is given, and one just inside the true gap may be missed. The edges' error also passes into the formation energies of charged states, and of those with a shallow or localised carrier.", "Since r²SCAN puts La's 4f levels too low, the charge of 0 may not be stable at all."]}, "run_times": {"this_property": ["Our DFT code, r²SCAN single point, 6 runs: from 16 s (32 atoms, 24 k-points) to 3.0 min (128 atoms, 1 k-point, spin-polarised) on 4 vCPUs, summing to 8.6 min.", "Our DFT code, HSE06 single point with band energies (32 atoms, 18 k-points, bands at 1 k-point): 2.4 min on 16 vCPUs (AMD EPYC).", "Our DFT code, r²SCAN single point with band energies (32 atoms, 48 k-points, bands at 4 k-points): 11 s on 16 vCPUs (AMD EPYC).", "Our DFT code, r²SCAN single point with band energies (32 atoms, 48 k-points, bands at 14 k-points): 42 s on 4 vCPUs (Intel Xeon).", "Our DFT code, r²SCAN DFPT Γ-point phonons, permittivity and Born charges with their ground state (32 atoms, 24 k-points, further k-points of its own for the field's response): 73 s on 16 vCPUs (AMD EPYC).", "pydefect, finite-size charge corrections, 17 runs: 2 to 7 s each on 4 vCPUs, summing to 67 s.", "Its runs, timed or not, include those on the perfect crystal, and any on an element, but not those behind its hull of competing phases."]}}